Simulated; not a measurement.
{"formula": "Ca5Al6O14", "space_group": "Cmc2_1", "property": "surface energy and band edges", "of": {"face": "(0 0 1)", "terminations": ["2 Ca, with O at 0.69 Å beneath it as cut", "Ca, with 2 Ca at 0.09 Å beneath it as cut"]}, "method": {"name": "r²SCAN on a slab", "program": "dft"}, "notes": ["The cut breaks 19.4 Ca–O (2.29 to 2.58 Å) bonds per nm², besides 6.5 Ca–O (3.06 to 3.20 Å) contacts, for the two new faces together.", "The slab's two sides differ, so its energy and stress are their means, and any pair of numbers is in the order of the terminations.", "The slab is bare and stoichiometric. A learned potential (PET-OMat) chose its cut.", "The remaining notes are on the crystal's structure and ground state.", "The gap in r²SCAN is typically 20 to 30% too narrow, by our tests."], "caution": "Some of these results are doubtful; see the notes after them.", "values": {"mean_surface_energy_J_per_m2": null, "ionisation_energy_eV": null, "electron_affinity_eV": null}, "structure": {"cell": {"a": 11.265, "b": 10.978, "c": 10.284}, "sites": [["Ca", "4a", 0, 0.0246, 0], ["Ca", "8b", 0.1417, 0.3182, 0.0423], ["Ca", "8b", 0.1586, 0.3936, 0.4917], ["Al", "4a", 0, 0.201, 0.3018], ["Al", "4a", 0, 0.4988, 0.7784], ["Al", "8b", 0.1434, 0.1459, 0.7325], ["Al", "8b", 0.2442, 0.0985, 0.2657], ["O", "4a", 0, 0.1272, 0.6737], ["O", "4a", 0, 0.1987, 0.1328], ["O", "4a", 0, 0.3544, 0.3527], ["O", "4a", 0, 0.4929, 0.1093], ["O", "8b", 0.1271, 0.4358, 0.8562], ["O", "8b", 0.1263, 0.1317, 0.3702], ["O", "8b", 0.1593, 0.1488, 0.9015], ["O", "8b", 0.2152, 0.2766, 0.6656], ["O", "8b", 0.2261, 0.0249, 0.6565]], "relaxed_in": "r²SCAN", "starting_structure": "a measured one from the Crystallography Open Database", "slab": {"atoms": 100, "thickness_A": 20.6, "surface_cell": {"a": 7.86, "b": 7.86, "gamma": 91.5}}}, "ground_state": {"method": "r²SCAN", "program": "dft", "energy_above_hull_meV_per_atom": 0, "magnetic_order": "none"}, "notes_on_the_results": {"notes": ["As cut, the slab has an electric field inside, from a polar cut or from charge that passes between its sides, and it wasn't relaxed. Another termination of this face needn't have one. Such a field tilts a slab's levels, and makes its energy depend on its thickness. So its figures are unreliable, and none is given as a value."], "on_the_method": {"known_error": "None applies, since it gives no value."}}, "run_times": {"this_property": ["The learned potential PET-OMat, first guess at the structure, which DFT may not use (50 atoms): 15 s on 4 vCPUs (AMD EPYC).", "The learned potential PET-OMat, screening and relaxations of candidate slabs, 6 runs: from 3.1 min (at most 128 atoms, 1 face) to 16 min (at most 200 atoms, 8 faces) on 16 vCPUs (AMD EPYC), summing to 42 min.", "r²SCAN relaxation in a fixed cell, 6 runs (cell with vacuum): from 47 s (100 atoms, 4 k-points, 6 steps) to 2.1 min (150 atoms, 6 k-points, 5 steps) on 16 vCPUs (AMD EPYC), summing to 7.9 min.", "r²SCAN single point, 14 runs: from 21 s (50 atoms, 3×3×3 k-mesh) to 3.1 min (100 atoms, 49 k-points, cell with vacuum) on 16 vCPUs, summing to 15 min.", "r²SCAN single point, 4 runs (50 atoms): from 42 s (20 k-points) to 70 s (24 k-points) on 4 vCPUs (AMD EPYC), summing to 3.7 min.", "r²SCAN single point with band energies, 3 runs (150 atoms, cell with vacuum): from 2.4 min (4 k-points, bands at 12 k-points) to 4.5 min (6 k-points, bands at 14 k-points) on 16 vCPUs (AMD EPYC), summing to 9.3 min.", "r²SCAN single point with band energies, 2 runs (50 atoms, bands at 1 k-point): 23 s (8 k-points) and 36 s (16 k-points) on 4 vCPUs (AMD EPYC).", "HSE06 single point (50 atoms, 8 k-points): 32 s on 16 vCPUs (AMD EPYC).", "HSE06 single point, 2 runs (100 atoms, 4 k-points, cell with vacuum): 29 to 46 min each on 32 vCPUs.", "Together these used 61 vCPU-hours.", "These runs were for 5 cuts of its faces together."]}}